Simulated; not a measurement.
{"formula": "LaAm4N5", "space_group": "I4/m", "property": "band gap", "method": {"name": "HSE06, without phonons or spin–orbit coupling", "program": "dft"}, "notes": ["HSE06 exaggerates a metal's splitting of the spins, and can make a half-metal of one that really has no such gap, or no moments.", "The calculation keeps the crystal's symmetry, so it could miss a gap that needs orbitals or charges to order, or atoms to pair.", "The remaining notes are on the crystal's structure and ground state.", "Nearly all the compounds of Am from which the hull is built are copies of like elements' compounds, so a missing competing phase is likelier than usual.", "A partly filled 5f shell has several states in r²SCAN, and a calculation can end in one that is up to 0.1 eV per atom above the lowest, with another gap and another ranking of the magnetic orders. In our tests, r²SCAN's volumes for metals with moments on americium ran from 4 to 15% too large. In our tests against measurement, r²SCAN bound trivalent americium too weakly, by about 0.8 eV for each Am atom, and tetravalent by 0.4. So it can make americium divalent where it really isn't.", "The ground state's moments on americium are the spins alone, without the orbital moments that spin–orbit coupling brings. In trivalent americium, the usual kind, the orbital moment cancels the spin, so americium may really have no moment.", "DFT can miss strong correlation in the 5f bands of americium, so the real states at the Fermi level may be quite different.", "r²SCAN can give a metal moments that are too large, or that the real one lacks, and can choose the wrong order."], "caution": "Some of these results are doubtful; see the notes after them.", "structure": {"cell": {"a": 7.987, "c": 5.078}, "sites": [["La", "2a", 0, 0, 0], ["Am", "8h", 0.1985, 0.4, 0], ["N", "2b", 0, 0, 0.5], ["N", "8h", 0.1108, 0.6857, 0]], "relaxed_in": "r²SCAN", "starting_structure": "a guess, made by putting other elements into another crystal's structure, with its cell estimated from like compounds, by learned potentials and a fit to DFT's volumes"}, "values": {"band_gap_eV": 0.0, "gap_of_one_spin_eV": 1.63}, "ground_state": {"method": "r²SCAN", "program": "dft", "energy_above_hull_meV_per_atom": 23, "band_gap_eV": 0.0, "band_gap_with_spin_orbit_eV": 0.0, "magnetic_order": "ferromagnetic"}, "notes_on_the_results": {"notes": ["It is a half-metal in HSE06: the minority spin has a gap of 1.63 eV, with the Fermi level about 1.5 eV above the gap's lower edge.", "In r²SCAN it is a half-metal too.", "The remaining notes are on the crystal's structure and ground state.", "The crystal's relaxation began in space group I4 with 10 atoms in the primitive cell, and ended within 0.03 Å of the higher symmetry of space group I4/m.", "Spin–orbit coupling takes the ground state's density of states at the Fermi level from 0.74 to 0.98 per eV per atom. So large a change may come from a sharp peak, and is then unreliable."], "on_the_method": {"known_error": "In our tests HSE06 and r²SCAN disagreed on which magnets are half-metals, as on Co₂MnSi and Co₂FeSi, and we have no test of one spin's gap against measurement."}}, "run_times": {"this_property": ["HSE06 single point with band energies (10 atoms, 6×6×6 k-mesh, bands at 7 k-points, spin-polarised): 19 min on 16 vCPUs (Intel Xeon).", "HSE06 single point with band energies (10 atoms, 6×6×6 k-mesh, bands at 7 k-points, spin-polarised): 4.1 min on 32 vCPUs (AMD EPYC).", "PBEsol+U single point, 4 runs (10 atoms, 3×3×3 k-mesh, spin-polarised): 12 to 67 s each on 4 vCPUs (Intel Xeon), summing to 2.1 min.", "PBEsol+U search for the lowest filling of the orbitals (10 atoms, 3×3×3 k-mesh, spin-polarised, light settings): 89 s on 4 vCPUs (Intel Xeon).", "Together these used 7.6 vCPU-hours."]}}